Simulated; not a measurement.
{"formula": "RbZnSnCl5", "space_group": "C2/c", "property": "orbital make-up of the electronic states", "method": {"name": "r²SCAN+rVV10, with Löwdin's projections of the states", "program": "our DFT code", "known_error": "In our tests on 61 crystals, our DFT code and VASP agreed within 0.05 eV on a centre and 1 point on a share nine times in ten, but another choice of orbitals often changes a share by 10 to 60% of itself, and typically moves a centre by 0.1 eV, or by 0.3 for an early metal's d and 0.7 for a metal's p."}, "notes": ["Our DFT code projects the states on free atoms' orbitals, made orthogonal by Löwdin's method, and our own script averages over energy, so counts and shares are approximate.", "A shell's centre is the mean energy of the middle 80% of its filled states, over all its element's atoms, and its marks are the means around their 10% and 90% points. Its count includes its share of the bonds, so a formally empty shell has one too.", "In our tests against measurement (in arXiv:1505.05245 and arXiv:2007.11150), r²SCAN put the d states of Zn and Cd 1.6 to 3.2 eV too high.", "Energies are from the valence-band top, and states are counted down to −17 eV. A shell may have gaps between its marks, so its centre is a mean and needn't be a level. Weight in a distant band can pull a mark far out, and the centre too.", "The shares of the highest filled and the lowest empty state are means over any states that are degenerate with them. Those within 0.3 eV can differ, since a flatter band nearby can outweigh that state.", "The rest of the states lies in shells that aren't named, such as most elements' outer s, or in no orbital, as between the atoms. Most metals' empty p shells aren't projected on, so their neighbours' counts and shares take in part of that weight.", "These states are calculated without spin–orbit coupling, which would split Rb 4p and Sn 5p.", "The remaining notes are on the crystal's structure and ground state.", "The gap of a halide in r²SCAN+rVV10 is typically 25 to 35% too narrow, by our tests."], "structure": {"cell": {"a": 8.986, "b": 12.256, "c": 9.641, "beta": 113.86}, "sites": [["Rb", "4e", 0, 0.3567, 0.25], ["Zn", "4e", 0, 0.6866, 0.25], ["Sn", "4a", 0, 0, 0], ["Cl", "4e", 0, 0.0998, 0.25], ["Cl", "8f", 0.1211, 0.2119, 0.6291], ["Cl", "8f", 0.1741, 0.422, 0.9396]], "relaxed_in": "r²SCAN+rVV10", "starting_structure": "a calculated one from the Alexandria database"}, "values": {"filled_shells": {"Rb 4p": {"electrons_per_atom": 6.0, "centre_eV": -9.98, "lower_mark_eV": -10.0, "upper_mark_eV": -9.9}, "Zn 3d": {"electrons_per_atom": 10.0, "centre_eV": -6.39, "lower_mark_eV": -6.6, "upper_mark_eV": -5.1}, "Sn 5s": {"electrons_per_atom": 2.0, "centre_eV": -4.71, "lower_mark_eV": -7.9, "upper_mark_eV": -0.3}, "Sn 5p": {"electrons_per_atom": 1.3, "centre_eV": null, "lower_mark_eV": null, "upper_mark_eV": -2.7}, "Cl 3p": {"electrons_per_atom": 5.6, "centre_eV": -2.83, "lower_mark_eV": -4.9, "upper_mark_eV": -1.9}}, "shares_within_0.3_eV_of_the_valence_band_top_percent": {"Cl 3p": 62, "Sn 5s": 35, "Sn 5p": 1, "the rest": 3}, "shares_within_0.3_eV_of_the_conduction_band_bottom_percent": {"Sn 5p": 61, "Cl 3p": 11, "the rest": 28}, "shares_of_the_highest_filled_state_percent": {"Cl 3p": 63, "Sn 5s": 36, "the rest": 2}, "shares_of_the_lowest_empty_state_percent": {"Sn 5p": 61, "Cl 3p": 9, "the rest": 30}}, "ground_state": {"method": "r²SCAN+rVV10", "program": "our DFT code", "energy_above_hull_meV_per_atom": 50, "magnetic_order": "none"}, "notes_on_the_results": {"notes": ["Part of Sn 5p lies far down, among the s bands, which pull its lower mark down to −15.2 eV, and can pull its centre too, which comes out at −5.45 eV, so neither is given as a value.", "The highest energy at which Rb 4p holds most of the states is −9.93 eV, and the next band begins 2.75 eV above that."]}, "run_times": {"this_property": ["Our DFT code, r²SCAN+rVV10 single point with density of states (16 atoms, 48 k-points, 448-point k-mesh for the density of states): 69 s on 16 vCPUs (Intel Xeon)."]}}